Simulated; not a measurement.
{"formula": "Nb9WO25", "space_group": "C2", "property": "effective masses", "method": {"name": "HSE06 without spin–orbit coupling or phonons, as the bare bands' conductivity masses, averaged over each edge's carriers at 300 K", "program": "dft", "known_error": "We have no test on magnets or on bands so narrow or on so narrow a gap, and in our tests on 15 crystals without moments and with gaps over 1 eV, HSE06's electron masses were typically 10% from the measured ones, while holes' are less sure."}, "notes": ["Spin–orbit coupling on its heavy atoms can change the masses markedly.", "Coordinates of k are in the reciprocal axes of the conventional cell.", "The remaining notes are on the crystal's structure and ground state.", "r²SCAN+U can choose the wrong magnetic order, or give one to a crystal that really has none."], "caution": "Some of these results are doubtful; see the notes after them.", "values": {"electron_mass_mₑ": 0.8, "electron_mass_in_the_lightest_direction_mₑ": 0.44, "electron_mass_in_the_heaviest_direction_mₑ": 1.4, "electron_density_of_states_mass_mₑ": 0.59, "effective_density_of_conduction_states_at_300_K_per_cm3": 1.1e+19, "hole_mass_mₑ": 13, "hole_mass_in_the_lightest_direction_mₑ": 6.1, "hole_mass_in_the_heaviest_direction_mₑ": 28, "hole_density_of_states_mass_mₑ": 5.1, "effective_density_of_valence_states_at_300_K_per_cm3": 2.9e+20}, "structure": {"cell": {"a": 22.495, "b": 3.821, "c": 15.907, "beta": 135}, "sites": [["Nb", "2a", 0, 0, 0], ["Nb", "4c", 0.0968, 0.9741, 0.3178], ["Nb", "4c", 0.1243, 0.9631, 0.8076], ["Nb", "4c", 0.1833, 0.4779, 0.559], ["Nb", "4c", 0.2209, 0.9673, 0.1242], ["W", "2b", 0, 0.2204, 0.5], ["O", "2a", 0, 0.4793, 0], ["O", "4c", 0.0157, 0.97, 0.7371], ["O", "4c", 0.0498, 0.9763, 0.1672], ["O", "4c", 0.0573, 0.4738, 0.4832], ["O", "4c", 0.0741, 0.9672, 0.6314], ["O", "4c", 0.1111, 0.4737, 0.3633], ["O", "4c", 0.1173, 0.9721, 0.0675], ["O", "4c", 0.1486, 0.4666, 0.8076], ["O", "4c", 0.159, 0.9744, 0.5104], ["O", "4c", 0.1769, 0.9675, 0.9639], ["O", "4c", 0.213, 0.973, 0.3899], ["O", "4c", 0.2214, 0.4705, 0.7057], ["O", "4c", 0.2479, 0.9675, 0.859]], "relaxed_in": "r²SCAN+U (U = 3 eV on W)", "starting_structure": "a guess, made by putting other elements into another crystal's structure, and relaxing or resizing it with learned potentials"}, "ground_state": {"method": "r²SCAN+U", "program": "dft", "energy_above_hull_meV_per_atom": 0, "magnetic_order": "ferromagnetic"}, "notes_on_the_results": {"notes": ["Electrons at 300 K, from the DFT code's levels in HSE06, without spin–orbit coupling, which isn't set up here for magnets. The sums are on a k-mesh of 2,160 points, which is filled where there are carriers. HSE06's levels were found at 133 distinct points, and give a gap of 0.12 eV. The electrons lie in one valley at Γ.", "Over all their valleys, the conductivity mass is 0.44 mₑ along b, 1.39 at 19° from c and 1.39 at 19° from the normal to the bc plane, with a harmonic mean of 0.80. The density-of-states mass is 0.59 mₑ, and so the complexity factor is 0.6, which is that mass over the conductivity mass's harmonic mean in all three directions, both unrounded, to the power 3/2. Among the calculated states within 0.1 eV of the edge, the next band of its spin lies at least 0.19 eV higher at the same wavevector.", "The electrons' edge is of the majority spin. The density-of-states mass is that of one band with both spins which would hold as many carriers. The masses are averaged over any magnetic domains, with the moments held in their order, which a real crystal may have lost at 300 K.", "The least direct gap is only 0.16 eV. Light masses often go nearly as that gap, and then share HSE06's error in it. Their mean at 300 K can be well above the mass at the edge itself.", "Holes at 300 K, from the DFT code's levels in HSE06, without spin–orbit coupling, which isn't set up here for magnets. The sums are on a k-mesh of 864 points, which is filled where there are carriers. HSE06's levels were found at 338 distinct points, and give a gap of 0.12 eV. The holes lie in one valley at the zone-boundary point k = (1, 0, −1).", "Over all their valleys, the conductivity mass is 6.14 mₑ along b, 27.7 normal to the ab plane and 27.9 along a, with a harmonic mean of 12.8. The density-of-states mass is 5.08 mₑ, and so the complexity factor is 0.3, which is that mass over the conductivity mass's harmonic mean in all three directions, both unrounded, to the power 3/2. Among the calculated states within 0.1 eV of the edge, the next band of its spin lies at least 3.36 eV lower at the same wavevector.", "The holes' edge is of the majority spin. The density-of-states mass is that of one band with both spins which would hold as many carriers. The masses are averaged over any magnetic domains, with the moments held in their order, which a real crystal may have lost at 300 K.", "HSE06 can hold up moments and open a false gap in a compound of a 4d or 5d metal that is really a metal, as many ruthenates and molybdates are.", "Real carriers in bands so narrow often hop as small polarons, which are left out.", "The remaining notes are on the crystal's structure and ground state.", "The lowest calculated mixture of competing phases rests on the fitted energy of W, with which that metal's compounds are usually off by 0.1 eV for each of its atoms, and seldom by over 0.3. Alloys and other metal-rich compounds of W are left out in r²SCAN+U, and one of them might lower the mixture.", "The ground state's Fermi level lies about 0.2 eV above a gap of about 2.7 eV, with 1 electron between them for every 35 atoms. A functional without exact exchange, or a high symmetry, can spread out a carrier that the real crystal traps.", "The crystal comes out as a metal with its U, which suits insulators: a U favours moments, and an order of charges or orbitals that would open a gap can be missed."]}, "run_times": {"this_property": ["HSE06 single point with band energies, 66 runs (35 atoms, 48 k-points, spin-polarised): from 2.9 min (bands at 6 k-points) to 6.1 min (bands at 9 k-points) on 32 vCPUs, summing to 4.3 h.", "PBEsol+U single point, 2 runs (35 atoms, 5 k-points, spin-polarised): 16 to 22 s each on 4 vCPUs.", "PBEsol+U search for the lowest filling of the orbitals (35 atoms, 5 k-points, spin-polarised, light settings): 32 s on 4 vCPUs (AMD EPYC).", "HSE06 single point with band energies, unfinished (35 atoms, 48 k-points, bands at 9 k-points, spin-polarised): 10 h on 32 vCPUs (Intel Xeon).", "Together these used 457 vCPU-hours."]}}